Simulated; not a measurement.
{"material": "amorphous SiO₂/largely crystalline HfO₂ with an oxide layer of 75% Be and 25% In", "family": "dipole layers between amorphous silica and largely crystalline hafnia", "design": {"dopant": "In", "codopant": "Be", "share": 75}, "added_cations_1e14_per_cm2": {"Be": 5.44, "In": 1.81}, "method": "Learned potentials made this structure. NEP89 quenched the two films, and PET-MAD relaxed them, and then, with every mass set to 25 u, melted the middle of the stack at 5000 K, held it at 3200 K for 4.5 ps, cooled it to 1400 K in 9 ps and then to 100 K, and relaxed it. r²SCAN at 500 eV (PAW, Γ point, dipole correction) then relaxed it for up to 12 steps, towards 0.12 eV/Å. Atoms tagged 0 stayed where the potentials put them, and those tagged 2 moved as one body. The undoped stacks' and crystalline oxides' values were calculated beforehand in the DFT code, with the same PAW files. A threshold shift is the vacuum step of a blank, which is the same stack with a layer of HfO₂, less this stack's.", "check_against_measurements": "This method missed its check: for six elements, differences between mean shifts were 0.32 V off, where 0.25 was allowed and predicting no change gives 0.44. That supports a large change's direction, and not its size. The other quantities are unchecked. No measured shift was compared for Be. No measured shift was compared for In.", "limits": "There is no silicon channel, gate metal or fixed charge, and the layer was put at the interface by hand. The potentials have no explicit long-range electrostatics. PET-MAD's energies favour large dipoles more than r²SCAN's do, so it probably exaggerates differences between layers. The slab's free faces can set its gap. The melt's height is fixed by an assumed volume for each oxide, which the added thickness mostly repeats.", "note": "This is one small glass. Its step scatters from glass to glass by 0.6 to 1.2 V, depending on the layer, so only the mean of many is a prediction. A state's shares are as the DFT code divides it among the atoms, and another division would give other shares.", "zero_of_the_shifts": "The blank only adds HfO₂ to HfO₂, which should shift nothing, yet its vacuum step lies 0.26 ± 0.05 V from that of the stack with no layer, for an unknown cause. So the zero of these shifts is unsure by about that much, and those from the blank were mostly more negative than the measured ones.", "threshold_shift_of_all_cells_V": {"mean": 0.143, "standard_error": 0.076, "cells": 128, "mean_from_the_stack_with_no_layer": 0.407}, "r2SCAN": {"vacuum_step_hafnia_less_silica_eV": -2.675, "slab_gap_eV": 3.67, "highest_filled_state_shares": {"O": 0.95, "Si": 0.03, "Hf": 0.0, "Be": 0.01, "In": 0.0}, "lowest_empty_state_shares": {"O": 0.4, "Si": 0.0, "Hf": 0.59, "Be": 0.0, "In": 0.01}, "threshold_shift_V": 1.015, "largest_force_left_eV_per_angstrom": 0.086, "dopants": {"Be": {"effective_coordination_number": 2.96, "oxygen_bond_angstrom": 1.541, "share_of_its_oxygens_on_Si": 0.41, "share_of_its_oxygens_on_Hf": 0.65}, "In": {"effective_coordination_number": 4.61, "oxygen_bond_angstrom": 2.141, "share_of_its_oxygens_on_Si": 0.64, "share_of_its_oxygens_on_Hf": 0.45}}, "Si_O_Si_bridges": 42, "oxygens_on_one_Si": 12, "O_O_bonds": 0}, "structure_from_the_learned_potentials": {"cell_angstrom": [10.5, 10.5, 28.0], "elements": "O O O O O O Si O O O O Si O Si O O O O O O Si Si O O O Si O O Si Si O O Si O O O Si Si O O O Si O Si O Si O O O O O Si Si Si O O Si Si O Si O Si O Si O O O Si O O O Si O Hf Hf O O Hf O Hf Hf O O Hf O O Hf O O O O O Hf Hf Hf O O O O O O Hf O Hf O O O Hf O Hf O Hf Hf Hf O O Hf O O O O O O Hf O O O O O O O O Hf O O O Hf Hf O O Hf Hf O O Be Be O O O Be In In O O O O O Be Be Be O", "tags": "01110010100100101010101110010100001011001011010001100111001001001101110112221122112222222111111122212222122211122111112121111222112112212122211111111111111111111", "positions_angstrom": [[5.513, 0.102, 5.571], [9.8, 1.159, 10.175], [10.022, 8.653, 11.266], [6.289, 7.041, 10.383], [1.048, 9.253, 6.334], [4.401, 6.578, 8.459], [4.312, 3.636, 9.661], [0.268, 1.223, 5.529], [7.761, 0.13, 12.78], [9.171, 1.807, 7.516], [7.974, 6.078, 5.401], [4.387, 2.076, 12.125], [6.774, 4.021, 6.38], [9.333, 6.546, 8.143], [5.951, 8.893, 12.283], [2.059, 8.61, 8.648], [0.498, 0.606, 12.526], [5.366, 3.629, 8.461], [9.253, 6.61, 9.736], [2.837, 3.448, 9.021], [5.204, 7.64, 9.405], [8.251, 4.642, 6.18], [4.399, 4.896, 10.718], [10.408, 6.108, 12.004], [4.534, 3.485, 12.898], [6.03, 10.327, 8.585], [4.247, 4.987, 6.417], [6.489, 0.073, 10.162], [10.263, 1.562, 8.668], [2.535, 8.616, 10.188], [8.074, 7.434, 7.588], [4.642, 2.486, 6.162], [9.298, 1.867, 5.895], [9.106, 3.44, 5.458], [9.314, 2.56, 12.55], [2.879, 0.58, 6.07], [6.435, 10.334, 11.8], [1.392, 5.957, 11.4], [4.71, 0.629, 8.044], [7.489, 8.835, 5.474], [2.938, 1.523, 12.537], [4.408, 0.924, 6.454], [2.004, 7.423, 11.147], [2.075, 0.197, 12.322], [7.22, 0.104, 7.531], [4.022, 4.922, 12.308], [5.75, 8.758, 8.347], [9.016, 5.047, 7.569], [2.831, 7.26, 6.513], [1.086, 2.814, 11.109], [2.196, 10.046, 10.87], [1.318, 0.357, 6.45], [1.547, 7.996, 7.24], [1.385, 3.645, 9.716], [2.376, 5.069, 12.351], [1.284, 5.226, 9.969], [7.268, 7.373, 6.155], [4.265, 6.544, 6.837], [5.439, 0.931, 12.474], [5.257, 3.793, 6.848], [1.049, 0.831, 7.987], [0.219, 6.967, 15.273], [5.643, 7.14, 6.194], [7.098, 10.354, 5.919], [4.568, 2.315, 10.55], [4.119, 8.491, 10.258], [0.276, 7.023, 7.523], [10.346, 1.847, 11.585], [0.437, 9.566, 17.179], [0.26, 3.124, 8.742], [8.124, 0.929, 5.257], [9.39, 7.16, 11.243], [4.357, 2.69, 17.962], [0.483, 1.944, 22.312], [0.484, 7.199, 22.31], [5.736, 3.097, 22.734], [2.656, 9.726, 13.515], [4.346, 9.78, 14.973], [9.237, 8.348, 22.735], [9.234, 9.784, 21.206], [0.41, 0.526, 18.572], [2.302, 9.947, 19.062], [2.228, 8.346, 22.736], [7.483, 7.2, 22.315], [7.483, 0.695, 20.726], [3.982, 0.694, 20.723], [2.233, 4.533, 21.213], [5.734, 8.348, 22.743], [9.234, 5.906, 22.684], [8.878, 9.65, 15.025], [9.126, 9.989, 19.068], [2.161, 7.215, 18.888], [7.367, 0.524, 14.916], [2.305, 8.553, 17.375], [7.554, 0.89, 18.601], [10.1, 3.542, 15.007], [7.487, 3.421, 20.919], [3.983, 5.946, 20.728], [0.486, 5.937, 20.731], [8.108, 7.325, 12.233], [0.485, 3.412, 20.921], [3.983, 7.197, 22.315], [5.73, 0.657, 22.68], [2.232, 9.782, 21.205], [3.712, 5.267, 16.899], [0.483, 8.661, 20.912], [2.236, 5.904, 22.685], [5.735, 4.537, 21.209], [4.398, 7.847, 17.765], [3.88, 0.78, 18.501], [1.016, 7.022, 16.738], [5.733, 9.785, 21.211], [9.237, 4.535, 21.212], [8.869, 8.713, 16.962], [5.733, 4.911, 18.946], [7.839, 4.988, 16.883], [2.471, 3.569, 17.296], [7.586, 10.399, 16.9], [2.231, 3.094, 22.741], [3.499, 10.24, 16.758], [3.984, 3.42, 20.924], [9.26, 4.737, 19.122], [2.33, 4.696, 19.071], [3.92, 6.144, 18.669], [5.747, 8.637, 15.541], [9.232, 0.654, 22.679], [3.984, 8.668, 20.926], [0.483, 0.688, 20.727], [7.039, 2.681, 17.942], [9.502, 1.836, 18.001], [7.482, 5.947, 20.731], [8.142, 2.298, 15.145], [9.038, 3.45, 16.797], [9.234, 3.096, 22.738], [5.732, 5.906, 22.683], [1.943, 1.782, 18.066], [7.484, 1.951, 22.308], [0.473, 5.928, 18.558], [7.482, 8.668, 20.924], [2.232, 0.652, 22.677], [3.982, 1.947, 22.309], [7.72, 6.012, 18.524], [9.423, 7.225, 18.433], [0.485, 4.322, 17.253], [1.991, 8.564, 14.227], [9.185, 2.821, 14.032], [2.359, 3.724, 15.315], [9.196, 7.14, 15.677], [0.556, 8.187, 14.217], [0.939, 4.217, 14.958], [3.197, 5.808, 14.952], [9.348, 9.182, 13.095], [5.695, 0.021, 18.98], [5.442, 0.853, 15.099], [7.088, 7.762, 17.662], [4.484, 6.033, 13.379], [2.936, 8.024, 15.332], [5.75, 8.133, 16.98], [6.666, 7.634, 11.724], [5.732, 3.458, 18.151], [1.004, 5.721, 14.607]]}, "structure_after_r2SCAN": {"cell_angstrom": [10.5, 10.5, 28.0], "elements": "O O O O O O Si O O O O Si O Si O O O O O O Si Si O O O Si O O Si Si O O Si O O O Si Si O O O Si O Si O Si O O O O O Si Si Si O O Si Si O Si O Si O Si O O O Si O O O Si O Hf Hf O O Hf O Hf Hf O O Hf O O Hf O O O O O Hf Hf Hf O O O O O O Hf O Hf O O O Hf O Hf O Hf Hf Hf O O Hf O O O O O O Hf O O O O O O O O Hf O O O Hf Hf O O Hf Hf O O Be Be O O O Be In In O O O O O Be Be Be O", "tags": "01110010100100101010101110010100001011001011010001100111001001001101110112221122112222222111111122212222122211122111112121111222112112212122211111111111111111111", "positions_angstrom": [[5.513, 0.102, 5.571], [9.783, 1.183, 10.168], [10.031, 8.651, 11.124], [6.254, 7.065, 10.423], [1.048, 9.253, 6.334], [4.401, 6.578, 8.459], [4.32, 3.594, 9.637], [0.268, 1.223, 5.529], [7.721, 0.179, 12.699], [9.171, 1.807, 7.516], [7.974, 6.078, 5.401], [4.376, 2.092, 12.085], [6.774, 4.021, 6.38], [9.333, 6.546, 8.143], [5.919, 8.877, 12.371], [2.059, 8.61, 8.648], [0.496, 0.665, 12.461], [5.366, 3.629, 8.461], [9.236, 6.546, 9.736], [2.837, 3.448, 9.021], [5.197, 7.649, 9.405], [8.251, 4.642, 6.18], [4.485, 4.871, 10.634], [10.471, 6.147, 11.983], [4.651, 3.492, 12.833], [6.03, 10.327, 8.585], [4.247, 4.987, 6.417], [6.459, 0.052, 10.177], [10.263, 1.562, 8.668], [2.552, 8.68, 10.17], [8.074, 7.434, 7.588], [4.642, 2.486, 6.162], [9.298, 1.867, 5.895], [9.106, 3.44, 5.458], [9.266, 2.606, 12.494], [2.879, 0.58, 6.07], [6.387, 10.3, 11.79], [1.462, 6.011, 11.371], [4.71, 0.629, 8.044], [7.489, 8.835, 5.474], [2.855, 1.722, 12.428], [4.408, 0.924, 6.454], [2.041, 7.499, 11.161], [2.089, 0.334, 12.22], [7.22, 0.104, 7.531], [4.155, 4.93, 12.209], [5.75, 8.758, 8.347], [9.016, 5.047, 7.569], [2.831, 7.26, 6.513], [1.034, 2.915, 11.091], [2.2, 10.142, 10.786], [1.318, 0.357, 6.45], [1.547, 7.996, 7.24], [1.377, 3.697, 9.681], [2.508, 5.129, 12.274], [1.327, 5.285, 9.934], [7.268, 7.373, 6.155], [4.265, 6.544, 6.837], [5.209, 0.753, 12.476], [5.257, 3.793, 6.848], [1.049, 0.831, 7.987], [0.455, 7.099, 15.052], [5.643, 7.14, 6.194], [7.098, 10.354, 5.919], [4.63, 2.275, 10.519], [4.135, 8.55, 10.248], [0.276, 7.023, 7.523], [10.32, 1.922, 11.54], [0.748, 9.733, 16.94], [0.263, 3.133, 8.719], [8.124, 0.929, 5.257], [9.404, 7.153, 11.212], [4.672, 2.846, 17.715], [0.799, 2.128, 22.06], [0.8, 7.383, 22.058], [6.052, 3.281, 22.482], [2.788, 9.911, 13.362], [4.676, 9.95, 14.564], [9.554, 8.533, 22.483], [9.551, 9.968, 20.954], [0.739, 0.681, 18.323], [2.631, 10.108, 18.805], [2.545, 8.531, 22.484], [7.799, 7.384, 22.063], [7.799, 0.879, 20.474], [4.299, 0.879, 20.472], [2.55, 4.717, 20.962], [6.05, 8.532, 22.491], [9.55, 6.09, 22.432], [9.157, 9.832, 14.85], [9.45, 10.147, 18.84], [2.481, 7.388, 18.619], [7.584, 0.667, 14.823], [2.619, 8.726, 17.091], [7.877, 1.071, 18.397], [10.342, 3.643, 14.828], [7.803, 3.605, 20.667], [4.3, 6.13, 20.476], [0.803, 6.122, 20.479], [8.139, 7.366, 12.212], [0.801, 3.596, 20.669], [4.299, 7.381, 22.063], [6.047, 0.841, 22.428], [2.549, 9.966, 20.953], [4.015, 5.41, 16.666], [0.8, 8.846, 20.66], [2.553, 6.089, 22.433], [6.051, 4.722, 20.957], [4.715, 8.012, 17.493], [4.206, 0.909, 18.174], [1.296, 7.197, 16.493], [6.049, 9.969, 20.959], [9.554, 4.719, 20.96], [9.171, 8.875, 16.759], [6.037, 5.075, 18.702], [8.116, 5.158, 16.642], [2.773, 3.712, 17.066], [7.866, 10.527, 16.748], [2.548, 3.278, 22.49], [3.793, 10.377, 16.447], [4.3, 3.604, 20.672], [9.56, 4.894, 18.866], [2.644, 4.868, 18.833], [4.232, 6.322, 18.408], [6.102, 8.927, 15.317], [9.549, 0.838, 22.427], [4.301, 8.852, 20.674], [0.799, 0.872, 20.475], [7.348, 2.863, 17.774], [9.809, 1.986, 17.804], [7.799, 6.131, 20.479], [8.343, 2.444, 15.093], [9.316, 3.619, 16.643], [9.55, 3.28, 22.487], [6.048, 6.09, 22.431], [2.261, 1.926, 17.814], [7.8, 2.135, 22.056], [0.791, 6.109, 18.304], [7.799, 8.853, 20.672], [2.548, 0.836, 22.425], [4.299, 2.131, 22.058], [8.012, 6.18, 18.268], [9.723, 7.383, 18.21], [0.799, 4.49, 17.04], [2.236, 8.683, 14.018], [9.312, 2.966, 13.952], [2.612, 3.847, 15.1], [9.443, 7.296, 15.479], [0.8, 8.302, 13.999], [1.18, 4.32, 14.751], [3.411, 5.963, 14.757], [9.492, 9.298, 12.939], [6.005, 0.179, 18.745], [5.675, 1.059, 14.97], [7.38, 7.922, 17.426], [4.716, 6.066, 13.191], [3.256, 8.155, 15.058], [6.061, 8.344, 16.728], [6.656, 7.607, 11.779], [6.028, 3.629, 17.907], [1.226, 5.83, 14.433]]}, "run_times": ["melt and quench of 2 cells with the learned potential PET-MAD, 64 runs (161 atoms): 4,097 to 6,039 s each on 4 vCPUs (AMD EPYC).", "r²SCAN relaxation, 128 runs (161 atoms): 120 to 942 s each on 16 vCPUs (AMD EPYC, Intel Xeon).", "HSE06 single point, 4 runs (161 atoms): 430 to 622 s each on 16 vCPUs (AMD EPYC)."]}